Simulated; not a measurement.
{"formula": "C17H8Fe2O5", "space_group": "P-1", "property": "band gap", "method": {"name": "HSE06, without phonons or spin–orbit coupling, but for the values that name the coupling", "program": "dft", "known_error": ""}, "notes": ["If this gap lies between the filled and the empty d levels of Fe, HSE06 may overstate it, since in pyrite it sets such levels over 1 eV farther apart than GW does (Zhang and Jiang, 2021, Front. Chem. 9, 747972).", "Coordinates of k are in the reciprocal axes of the conventional cell."], "structure": {"cell": {"a": 7.574, "b": 7.795, "c": 12.818, "alpha": 88.04, "beta": 79.06, "gamma": 69.14}, "sites": [["Fe", "2i", 0.1556, 0.1349, 0.2195], ["Fe", "2i", 0.1916, 0.6281, 0.6683], ["H", "2i", 0.0091, 0.8437, 0.252], ["H", "2i", 0.1533, 0.1724, -0.0047], ["H", "2i", 0.1428, 0.5141, 0.0413], ["H", "2i", 0.2036, 0.8686, 0.074], ["H", "2i", 0.3282, 0.909, 0.5816], ["H", "2i", 0.3696, 0.6907, 0.2158], ["H", "2i", 0.4103, 0.4241, 0.4036], ["H", "2i", 0.4555, 0.2847, 0.9632], ["C", "2i", 0.018, 0.0259, 0.7862], ["C", "2i", 0.0568, 0.1655, 0.0681], ["C", "2i", 0.0892, 0.9887, 0.1135], ["C", "2i", 0.0881, 0.3778, 0.2518], ["C", "2i", 0.1192, 0.6708, 0.5463], ["C", "2i", 0.1337, 0.6917, 0.9092], ["C", "2i", 0.1857, 0.8679, 0.7454], ["C", "2i", 0.2159, 0.5376, 0.964], ["C", "2i", 0.2463, 0.3924, 0.6524], ["C", "2i", 0.2452, 0.7125, 0.8117], ["C", "2i", 0.2381, 0.037, 0.3349], ["C", "2i", 0.327, 0.8232, 0.6492], ["C", "2i", 0.3879, 0.0942, 0.1542], ["C", "2i", 0.3968, 0.4044, 0.9177], ["C", "2i", 0.4194, 0.5781, 0.7614], ["C", "2i", 0.4648, 0.6443, 0.6564], ["C", "2i", 0.4969, 0.4169, 0.8181], ["O", "2i", 0.074, 0.6982, 0.4646], ["O", "2i", 0.133, 0.508, 0.245], ["O", "2i", 0.2854, 0.2368, 0.6413], ["O", "2i", 0.2965, 0.9746, 0.4096], ["O", "2i", 0.4562, 0.9339, 0.8905]], "relaxed_in": "r²SCAN+rVV10", "starting_structure": "a measured one from the Crystallography Open Database"}, "values": {"band_gap_eV": 2.94, "gap_type": "direct", "valence_top_at": "zone-boundary point k = (0.5, 0.5, 0.5)", "conduction_bottom_at": "zone-boundary point k = (0.5, 0.5, 0.5)", "least_direct_gap_eV": 2.94, "band_gap_with_spin_orbit_eV": 2.93}, "ground_state": {"method": "r²SCAN+rVV10", "program": "dft", "energy_above_hull_meV_per_atom": 314, "band_gap_eV": 2.02, "magnetic_order": "none"}, "notes_on_the_results": {"notes": ["The valence bands are as high at Γ, to within 0.01 eV.", "The conduction bands are as low at the zone-boundary point k = (0, 0, 0.5), to within 0.01 eV.", "The gap with spin–orbit coupling is HSE06's, less the 0.01 eV that the coupling takes from the gap in r²SCAN on this structure.", "The remaining notes are on the crystal's structure and ground state.", "Its volume ends 5% smaller than in the measured structure from which it began. The calculation leaves out thermal and zero-point expansion."]}, "run_times": {"this_property": ["HSE06 single point with band energies (64 atoms, 18 k-points, bands at 7 k-points): 56 s on 32 vCPUs (Intel Xeon).", "r²SCAN single point, 2 runs (64 atoms): 18 s (18 k-points) and 44 s (75 k-points) on 16 vCPUs (Intel Xeon).", "r²SCAN single point with band energies, 2 runs (64 atoms, 18 k-points): 37 s (bands at 31 k-points) and 72 s (bands at 95 k-points) on 16 vCPUs (Intel Xeon).", "r²SCAN+SOC single point with band energies (64 atoms, 18 k-points, with a search for the band edges over many further k-points): 63 s on 16 vCPUs (Intel Xeon).", "Together these used 92 vCPU-minutes.", "Of these, the runs added for a study of the band edges with spin–orbit coupling (methods run: r²SCAN, r²SCAN+SOC) used 62 vCPU-minutes.", "A calculation may also rest on runs that weren't added for it."]}}